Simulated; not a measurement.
{"formula": "BaAgMgF6", "space_group": "C2/m", "property": "effective masses", "method": {"name": "r²SCAN without spin–orbit coupling or phonons, as the bare bands' conductivity masses, averaged over each edge's carriers at 300 K", "program": "The DFT code and BoltzTraP2 26.3.1"}, "notes": ["A carrier's mass is the harmonic mean over directions.", "The distance to the next band is the least at one k-point, among the states within 0.1 eV of the edge.", "The moments are held in their order, which a real crystal may have lost at 300 K. Another order, even of nearly the same energy, can halve or double a heavy mass.", "Values are capped at 50 mₑ. A heavier mass is only rough, and the interpolation's noise can make it far too light.", "Coordinates of k are in the reciprocal axes of the conventional cell.", "The remaining notes are on the crystal's structure and ground state.", "r²SCAN can choose the wrong magnetic order, or give one to a crystal that really has none."], "caution": "Some of these results are doubtful; see the notes after them.", "values": {"electron_mass_mₑ": 19, "electron_masses_by_direction_mₑ": {"along b": 7.5, "at 5° from a": "over 50", "at 5° from the normal to the ab plane": "over 50"}, "electron_density_of_states_mass_mₑ": 19, "effective_density_of_conduction_states_at_300_K_per_cm3": 2.1e+21, "conduction_bottom_at": "near k = (0.9, 0.43, −0.48)", "distance_to_the_next_conduction_band_of_its_spin_eV": 3.87, "hole_mass_mₑ": 12, "hole_masses_by_direction_mₑ": {"along b": 6.1, "along a": 12, "normal to the ab plane": "over 50"}, "hole_density_of_states_mass_mₑ": 11, "effective_density_of_valence_states_at_300_K_per_cm3": 9.1e+20, "valence_top_at": "zone-boundary point k = (0, 0, 0.5)", "distance_to_the_next_valence_band_of_its_spin_eV": 0.12}, "structure": {"cell": {"a": 11.56, "b": 7.124, "c": 7.409, "beta": 118.92}, "sites": [["Ag", "4e", 0.25, 0.25, 0], ["Ba", "4i", 0.3465, 0, 0.6105], ["Mg", "2a", 0, 0, 0], ["Mg", "2c", 0, 0, 0.5], ["F", "4i", 0.0653, 0, 0.8026], ["F", "4i", 0.3656, 0, 0.1314], ["F", "8j", 0.1333, 0.202, 0.1413], ["F", "8j", 0.1339, 0.1906, 0.5452]], "relaxed_in": "r²SCAN", "starting_structure": "a calculated one from the Alexandria database"}, "ground_state": {"method": "r²SCAN", "program": "dft", "energy_above_hull_meV_per_atom": 45, "magnetic_order": "antiferromagnetic"}, "notes_on_the_results": {"notes": ["Electrons, whose edge lies at a point near k = (0.9, 0.43, −0.48): 7.53 mₑ along b, 51 at 5° from a and 420 at 5° from the normal to the ab plane, with a harmonic mean of 19.4. Their density-of-states mass, with all bands and valleys, is 19.2 mₑ. At the edge's own wavevector, the next band of its spin lies 5.64 eV higher. Among the states within 0.1 eV of the edge, that vertical distance falls to about 3.87 eV.", "Holes, whose edge lies at the zone-boundary point k = (0, 0, 0.5): 6.13 mₑ along b, 11.9 along a and 93 normal to the ab plane, with a harmonic mean of 11.6. Their density-of-states mass, with all bands and valleys, is 11.0 mₑ. At the edge's own wavevector, the next band of its spin lies 0.19 eV lower. Among the states within 0.1 eV of the edge, that vertical distance falls to about 0.12 eV.", "HSE06 puts the conduction bottom at zone-boundary point k = (0.5, 0.5, 0), so the electrons' masses may differ from these.", "The gap of these bands, 1.25 eV, is well under HSE06's, 3.02, so their edges may be other states than the real ones, or have other shapes.", "The remaining notes are on the crystal's structure and ground state.", "The crystal's relaxation began in space group Imma with 18 atoms in the primitive cell, and didn't keep that symmetry.", "Without a U, the gap in r²SCAN of a compound with moments on an open d shell can be several times too narrow."], "on_the_method": {"known_error": "We have no test on magnets or on bands as narrow as its electrons' and holes', whose masses depend strongly on the functional, and whose real carriers often hop as small polarons."}}, "run_times": {"this_property": ["r²SCAN single point with band energies, 5 runs (18 atoms, 144 k-points, spin-polarised): from 21 s (bands at 1 k-point) to 64 s (bands at 320 k-points) on 16 vCPUs (AMD EPYC), summing to 3.6 min.", "BoltzTraP2, band interpolation and Boltzmann transport (18 atoms, 6 bands, 366 irreducible k-points): 4 s on 4 vCPUs (AMD EPYC).", "Together these used 58 vCPU-minutes."]}}